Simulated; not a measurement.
{"formula": "C12H16N2O4", "space_group": "P-1", "property": "electric field gradients and quadrupole couplings", "method": {"name": "r²SCAN+rVV10", "program": "dft", "known_error": "In our tests on 74 crystals, 83 quadrupole couplings of various elements lay typically 10% from the measured ones, and within 25% four times in five, though small ones can be far off."}, "notes": ["The gradients are for atoms at rest. Vzz is the tensor's principal value of largest size. A coupling is the size of eQVzz/h, for the isotope's tabulated quadrupole moment Q (Stone, IAEA, INDC(NDS)-0833, 2021). A site's number counts its element's sites in the structure's order.", "Our tests had no ²H, and no ¹⁴N in a molecule. Where water or a CH₃, NH₃ or NH₄ group turns, a measured coupling is an average, and can be far smaller."], "caution": "Some of these results are doubtful; see the notes after them.", "values": {"sites": {"C1": {"Vzz_1e21_V_per_m2": -0.76, "asymmetry": 0.97}, "C2": {"Vzz_1e21_V_per_m2": 4.97, "asymmetry": 0.17}, "C3": {"Vzz_1e21_V_per_m2": 0.73, "asymmetry": 0.14}, "C4": {"Vzz_1e21_V_per_m2": 3.25, "asymmetry": 0.26}, "C5": {"Vzz_1e21_V_per_m2": 1.95, "asymmetry": 0.66}, "C6": {"Vzz_1e21_V_per_m2": 2.79, "asymmetry": 0.72}, "C7": {"Vzz_1e21_V_per_m2": 0.54, "asymmetry": 0.59}, "C8": {"Vzz_1e21_V_per_m2": -3.34, "asymmetry": 0.88}, "C9": {"Vzz_1e21_V_per_m2": 3.78, "asymmetry": 0.15}, "C10": {"Vzz_1e21_V_per_m2": 2.78, "asymmetry": 0.33}, "C11": {"Vzz_1e21_V_per_m2": 3.59, "asymmetry": 0.26}, "C12": {"Vzz_1e21_V_per_m2": 1.3, "asymmetry": 0.9}, "H1": {"Vzz_1e21_V_per_m2": 2.74, "asymmetry": 0.02, "isotope": "2H", "quadrupole_coupling_size_MHz": 0.189, "highest_NQR_line_MHz": 0.143}, "H2": {"Vzz_1e21_V_per_m2": 3.4, "asymmetry": 0.16, "isotope": "2H", "quadrupole_coupling_size_MHz": 0.235, "highest_NQR_line_MHz": 0.186}, "H3": {"Vzz_1e21_V_per_m2": 2.9, "asymmetry": 0.09, "isotope": "2H", "quadrupole_coupling_size_MHz": 0.2, "highest_NQR_line_MHz": 0.155}, "H4": {"Vzz_1e21_V_per_m2": 2.84, "asymmetry": 0.02, "isotope": "2H", "quadrupole_coupling_size_MHz": 0.196, "highest_NQR_line_MHz": 0.148}, "H5": {"Vzz_1e21_V_per_m2": 2.72, "asymmetry": 0.01, "isotope": "2H", "quadrupole_coupling_size_MHz": 0.188, "highest_NQR_line_MHz": 0.142}, "H6": {"Vzz_1e21_V_per_m2": 2.7, "asymmetry": 0.08, "isotope": "2H", "quadrupole_coupling_size_MHz": 0.187, "highest_NQR_line_MHz": 0.144}, "H7": {"Vzz_1e21_V_per_m2": 2.72, "asymmetry": 0.03, "isotope": "2H", "quadrupole_coupling_size_MHz": 0.188, "highest_NQR_line_MHz": 0.142}, "H8": {"Vzz_1e21_V_per_m2": 2.81, "asymmetry": 0.02, "isotope": "2H", "quadrupole_coupling_size_MHz": 0.194, "highest_NQR_line_MHz": 0.147}, "H9": {"Vzz_1e21_V_per_m2": 2.74, "asymmetry": 0.09, "isotope": "2H", "quadrupole_coupling_size_MHz": 0.189, "highest_NQR_line_MHz": 0.146}, "H10": {"Vzz_1e21_V_per_m2": 2.64, "asymmetry": 0.06, "isotope": "2H", "quadrupole_coupling_size_MHz": 0.182, "highest_NQR_line_MHz": 0.139}, "H11": {"Vzz_1e21_V_per_m2": 2.81, "asymmetry": 0.02, "isotope": "2H", "quadrupole_coupling_size_MHz": 0.195, "highest_NQR_line_MHz": 0.147}, "H12": {"Vzz_1e21_V_per_m2": 2.67, "asymmetry": 0.07, "isotope": "2H", "quadrupole_coupling_size_MHz": 0.184, "highest_NQR_line_MHz": 0.141}, "H13": {"Vzz_1e21_V_per_m2": 2.87, "asymmetry": 0.02, "isotope": "2H", "quadrupole_coupling_size_MHz": 0.199, "highest_NQR_line_MHz": 0.15}, "H14": {"Vzz_1e21_V_per_m2": 2.73, "asymmetry": 0.03, "isotope": "2H", "quadrupole_coupling_size_MHz": 0.189, "highest_NQR_line_MHz": 0.143}, "H15": {"Vzz_1e21_V_per_m2": 2.81, "asymmetry": 0.03, "isotope": "2H", "quadrupole_coupling_size_MHz": 0.194, "highest_NQR_line_MHz": 0.147}, "H16": {"Vzz_1e21_V_per_m2": 2.88, "asymmetry": 0.02, "isotope": "2H", "quadrupole_coupling_size_MHz": 0.199, "highest_NQR_line_MHz": 0.15}, "O1": {"Vzz_1e21_V_per_m2": 15.5, "asymmetry": 0.4, "isotope": "17O", "quadrupole_coupling_size_MHz": 9.58, "highest_NQR_line_MHz": 2.79}, "O2": {"Vzz_1e21_V_per_m2": -21.1, "asymmetry": 0.88, "isotope": "17O", "quadrupole_coupling_size_MHz": 13.1, "highest_NQR_line_MHz": 3.53}, "O3": {"Vzz_1e21_V_per_m2": -14.5, "asymmetry": 0.08, "isotope": "17O", "quadrupole_coupling_size_MHz": 8.99, "highest_NQR_line_MHz": 2.69}, "O4": {"Vzz_1e21_V_per_m2": -21.3, "asymmetry": 0.81, "isotope": "17O", "quadrupole_coupling_size_MHz": 13.2, "highest_NQR_line_MHz": 3.6}, "N1": {"Vzz_1e21_V_per_m2": -6.34, "asymmetry": 0.57, "Vzz_axis": "at 88° to the line to its nearest atom, an H", "isotope": "14N", "quadrupole_coupling_size_MHz": 3.13, "highest_NQR_line_MHz": 2.8}, "N2": {"Vzz_1e21_V_per_m2": -1.92, "asymmetry": 0.78, "Vzz_axis": "at 58° to its shortest bond (to O)", "isotope": "14N", "quadrupole_coupling_size_MHz": 0.949, "highest_NQR_line_MHz": 0.898}}}, "structure": {"cell": {"a": 4.344, "b": 11.939, "c": 12.77, "alpha": 62.64, "beta": 79.52, "gamma": 83.4}, "sites": [["C", "2i", 0.0382, 0.2869, 0.1244], ["C", "2i", 0.0595, 0.5619, 0.6031], ["C", "2i", 0.1421, 0.5414, 0.2991], ["C", "2i", 0.1485, 0.8258, 0.8503], ["C", "2i", 0.189, 1.0002, 0.3399], ["C", "2i", 0.1998, 0.9853, 0.2349], ["C", "2i", 0.1833, 0.6075, 0.8686], ["C", "2i", 0.2838, 0.2602, 0.4779], ["C", "2i", 0.3497, 0.9196, 0.4302], ["C", "2i", 0.3888, 0.88, 0.2307], ["C", "2i", 0.4436, 0.1996, 0.677], ["C", "2i", 0.46, 0.1814, 0.5768], ["H", "2i", 0.0028, 0.6051, 0.23], ["H", "2i", 0.0533, 0.0506, 0.0763], ["H", "2i", 0.0558, 0.0793, 0.3467], ["H", "2i", 0.0546, 0.5291, 0.8784], ["H", "2i", 0.1806, 0.3182, 0.0366], ["H", "2i", 0.1506, 0.6188, 0.6364], ["H", "2i", 0.1987, 0.2587, 0.1896], ["H", "2i", 0.2336, 0.5965, 0.3344], ["H", "2i", 0.2525, 0.524, 0.5597], ["H", "2i", 0.2999, 0.8551, 0.7642], ["H", "2i", 0.3376, 0.5025, 0.2576], ["H", "2i", 0.3006, 0.7993, 0.9179], ["H", "2i", 0.2997, 0.2754, 0.6863], ["H", "2i", 0.3365, 0.6426, 0.7829], ["H", "2i", 0.333, 0.5706, 0.9384], ["H", "2i", 0.3353, 0.933, 0.5091], ["O", "2i", 0.1174, 0.3556, 0.4921], ["O", "2i", 0.2468, 0.913, 0.0536], ["O", "2i", 0.2873, 0.2409, 0.3919], ["O", "2i", 0.3991, 0.2326, 0.8725], ["N", "2i", 0.0417, 0.0665, 0.1481], ["N", "2i", 0.4152, 0.8516, 0.1323]], "relaxed_in": "r²SCAN+rVV10", "starting_structure": "a measured one from the Crystallography Open Database"}, "ground_state": {"method": "r²SCAN+rVV10", "program": "dft", "energy_above_hull_meV_per_atom": 249, "magnetic_order": "none"}, "notes_on_the_results": {"notes": ["By Löwdin's projections, N1's p orbital along the axis of Vzz holds 1.55 electrons, and the two across it 1.24 each on average; N2's p orbital along the axis of Vzz holds 1.12 electrons, and the two across it 1.07 each on average. These counts move charge from anions to cations, so they compare only between sites with like neighbours, and to about 0.03 electron. In our tests such counts followed large changes of a gradient, but not always those of about 10%.", "Where the asymmetry is near 1, Vzz's sign and axis say little.", "The remaining notes are on the crystal's structure and ground state.", "Its volume ends 5% smaller than in the measured structure from which it began. The calculation leaves out thermal and zero-point expansion.", "In our tests on crystals of molecules, so narrow a gap in r²SCAN+rVV10 was typically 25 to 40% narrower than HSE06's, which may itself be too narrow."]}, "run_times": {"this_property": ["r²SCAN+rVV10 single point with electric field gradients (68 atoms, 81 k-points): 42 s on 16 vCPUs (AMD EPYC).", "r²SCAN+rVV10 single point (68 atoms, 81 k-points): 61 s on 16 vCPUs (Intel Xeon).", "Together these used 27 vCPU-minutes."]}}